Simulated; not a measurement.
{"formula": "PdVSe4", "space_group": "Cm", "property": "relaxed structure and formation energy", "method": {"name": "r²SCAN+rVV10", "program": "dft", "known_error": "On layered crystals in our tests, it missed measured formation enthalpies by 0.08 eV per atom and volumes by 1.9% on average. Its competing phases and elements may have used any of our builds. Put on one zero, their energies agreed within 0.13 meV per atom in nine of ten, but about one magnetic run in fifty ended in another state."}, "notes": ["The hull is built from a list of measured and predicted phases of these elements, in the same method. Most of those were relaxed by a learned potential and then loosely by DFT, which in a few left the potential's cell as it was.", "In our tests the cohesive energies of 22 transition metals missed by 0.4 eV per atom on average, and a compound carries its elements' errors in proportion.", "The states at the Fermi level are averaged over about 0.1 eV.", "A label such as Se1 counts that element's sites, in the structure's order.", "The formation energy is relative to fcc Pd (ferromagnetic in r²SCAN+rVV10, unlike the real metal; the moments lower that metal by about 10 meV per Pd atom), bcc V and trigonal Se.", "Our list of phases has no other structure of this formula, so none was compared.", "Without a U, r²SCAN+rVV10 can turn an insulating sulfide or selenide with moments into a metal, as r²SCAN did GaV₄S₈ in our tests, though most such metals had no gap in HSE06 either.", "r²SCAN+rVV10 can give a metal moments that are too large, or that the real one lacks, and can choose the wrong order."], "structure": {"cell": {"a": 12.286, "b": 3.566, "c": 5.946, "beta": 100.77}, "sites": [["Pd", "2a", 0, 0, 0], ["V", "2a", 0.496, 0, 0.5715], ["Se", "2a", 0.1058, 0, 0.4025], ["Se", "2a", 0.3923, 0, 0.152], ["Se", "2a", 0.6347, 0, 0.904], ["Se", "2a", 0.8618, 0, 0.62]], "relaxed_in": "r²SCAN+rVV10", "before_relaxation": {"source": "a calculated one from the Alexandria database", "space_group": "Cm", "cell": {"a": 13.145, "b": 3.505, "c": 6.007, "beta": 100.96}, "sites": [["Pd", "2a", 0, 0, 0], ["V", "2a", 0.4958, 0, 0.5828], ["Se", "2a", 0.0988, 0, 0.4116], ["Se", "2a", 0.3977, 0, 0.1661], ["Se", "2a", 0.6303, 0, 0.9025], ["Se", "2a", 0.8661, 0, 0.6168]]}}, "values": {"formation_energy_eV_per_atom": -0.538, "energy_above_hull_meV_per_atom": 51, "cohesive_energy_eV_per_atom": 3.9, "band_gap_eV": 0.0, "states_at_fermi_level_per_eV_per_atom": 0.15, "unenhanced_sommerfeld_coefficient_mJ_per_K2_per_mol_of_atoms": 0.34, "density_g_per_cm3": 6.14, "volume_Å3_per_atom": 21.33, "magnetic_order": "ferromagnetic", "kind_of_order_is_decided_in_this_method": true, "net_moment_μB_per_formula_unit": 0.99, "dimensions_of_bonding": 2, "is_polar": true, "nearest_neighbours_Å": {"V–Se": 2.36, "Pd–Se": 2.49}, "neighbours": {"Pd": "6 Se at 2.49 to 2.57 Å and 2 V at 3.10 Å [PdSe₆ octahedron, angles 82 to 99°]", "V": "6 Se at 2.36 to 2.58 Å and 2 Pd at 3.10 Å [VSe₆ octahedron, angles 80 to 107°]", "Se1": "1 Pd at 2.50 Å and 2 V at 2.55 Å", "Se2": "2 Pd at 2.49 Å and 1 V at 2.58 Å", "Se3": "1 V at 2.36 Å and 2 Pd at 2.57 Å", "Se4": "2 V at 2.48 Å and 1 Pd at 2.56 Å"}, "shortest_distances_of_other_pairs_Å": {"Pd–Pd": 3.57, "V–V": 3.57}, "lowest_mixture_of_other_formulas": [{"formula": "PdSe2", "space_group": "P-3m1", "share_of_atoms": 0.5, "formation_energy_eV_per_atom": -0.323, "structure_is_by_analogy": true}, {"formula": "V5Se8", "space_group": "C2/m", "share_of_atoms": 0.374, "formation_energy_eV_per_atom": -0.987, "structure_is_from": "the Materials Project"}, {"formula": "V2Se9", "space_group": "C2/c", "share_of_atoms": 0.126, "formation_energy_eV_per_atom": -0.471, "structure_is_from": "the Materials Project"}], "energy_above_that_mixture_meV_per_atom": 51}, "notes_on_the_results": {"notes": ["DFT reaches this structure both by itself and after a learned potential has taken the relaxation's first steps. No distortion of lower symmetry was looked for, except any that an order of spins or orbitals brings, so the crystal may be unstable against one.", "Through its 6 Se, Pd shares edges with 2 Pd and 4 V. Through its 6 Se, V shares edges with 4 Pd and 2 V.", "The strongest bonds, judged by their lengths, form layers, and the shortest contact between those is Se–Se at 3.52 Å.", "The PdSe₂ in the mixture lies 9 meV per atom below a measured form, which is in space group Pbca (COD 1539273).", "It has no gap, as the valence and conduction bands overlap, by at least 0.22 eV."]}, "run_times": {"relaxation_and_ground_state": ["The learned potential PET-OMat, first guess at the structure, which DFT may not use (6 atoms): 10 s on 4 vCPUs (Intel Xeon).", "r²SCAN+rVV10 single point, 3 runs (6 atoms): from 16 s to 18 s (both of those: 80 k-points, spin-polarised) on 4 vCPUs (AMD EPYC), summing to 51 s.", "r²SCAN+rVV10 single point, 12 runs (spin-polarised, light settings): from 12 s (6 atoms, 392 k-points) to 1.8 min (24 atoms, 140 k-points) on 16 vCPUs, summing to 6.5 min.", "r²SCAN+rVV10 relaxation, 6 runs (spin-polarised): from 12 s (6 atoms, 288 k-points, 2 steps) to 63 s (12 atoms, 378 k-points, 4 steps) on 16 vCPUs (AMD EPYC), summing to 3.4 min.", "r²SCAN+rVV10 single point with band energies, 3 runs (6 atoms, 756 k-points, spin-polarised): from 25 s (bands at 30 k-points) to 33 s (bands at 477 k-points) on 16 vCPUs (AMD EPYC), summing to 84 s.", "Together these used 3.1 vCPU-hours."]}}